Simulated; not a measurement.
{"material": "amorphous B₄₁N₃₇H₂₂ at 2.014 g/cm³", "family": "covalent amorphous films", "design": {"base": "B", "second": "N", "second_percent": 37, "third": "H", "third_percent": 22, "fourth": null, "fourth_percent": 0, "packing": 66}, "nominal_atomic_percent": {"B": 41.0, "H": 22.0, "N": 37.0}, "method": "One cell of this glass, which learned potentials quenched from the melt and DFT then relaxed. One cell's values scatter about the glass's. Springs hindered gas molecules from forming while it was hot, and where there is Si they also hinder any O from bonding to C or H. The density is an input. So fast a quench leaves far more dangling bonds than a real film has, and the composition may really crystallise or unmix. VASP then calculated the cells in r²SCAN+rVV10 at one k-point, without spin. A cell counts as relaxed if no force is over 0.15 eV/Å. A learned potential proposes how the ions follow a strain or a field, and directions in which it slides are pinned. That can leave one cell's modulus a fifth too high. The moduli are Voigt's averages, an upper bound. Neighbours are counted within 0.4 Å of the sum of their covalent radii but not across four-membered rings, and their means are over the atoms other than hydrogen. The mean bond length averages each kind of bond's median, and leaves out bonds to hydrogen. The formation energy is from the elements' crystals and molecules, whose runs had their own cutoff and k-meshes, with no correction. The electrons' responses are plain r²SCAN's. The spectrum is of independent electrons on a finer mesh, with the empty bands raised by HSE06's shift. The index is at 633 nm, from ε∞ in a finite field, with that spectrum's dispersion. A defect's absorption can pull a cell's index below √ε∞.", "check_against_measurements": {"summary": "Against measurements on deposited films, at their measured densities, this method's mean error, and its root-mean-square error in a change, were: Young's modulus 15% high and 31% (9 cases, and 4 with no value); index 31% high and 76% (10 cases, and 7 with no value); dielectric constant κ 4% low and 23% (13 cases, and 1 with no value). Over amorphous materials of all sorts, they were 1% high and 2% for 50 bond lengths, and 1% high and 13% for 53 coordination numbers. The index did no better than predicting no change. No formation energy or thermal conductivity was compared.", "properties": {"Young's modulus": {"bar": "missed, with an error in a change of 31%, against a bar of 22% and 143% for predicting no change", "least_change_taken_as_resolved": "37%"}, "dielectric constant κ": {"bar": "missed, with an error in a change of 23%, against a bar of 15% and 40% for predicting no change", "least_change_taken_as_resolved": "27%"}, "mean bond length": {"bar": "missed, with an error in a change of 2.7% among films, against a bar of 2% and 22% for predicting no change", "least_change_taken_as_resolved": "4%"}, "mean coordination number": {"bar": "missed, with an error in a change of 13% (15% among films), against a bar of 10% and 69% for predicting no change", "least_change_taken_as_resolved": "17%"}}, "failed": {"refractive index": "an error in a change of 76%, against a bar of 3.5% and 18% for predicting no change"}}, "atoms_in_the_cell": {"B": 49, "H": 26, "N": 43}, "density_g_per_cm3": 2.014, "youngs_modulus_gpa": 141.125, "mean_coordination": 3.239, "mean_bond_length_angstrom": 1.479, "formation_energy_ev_per_atom": -0.715, "pressure_gpa": 4.756, "bulk_modulus_gpa": 95.06, "shear_modulus_gpa": 56.334, "failures": [], "structure_from_the_learned_potential": {"cubic_cell_side_angstrom": 9.847, "positions_angstrom": {"B": [[9.309, 6.033, 3.864], [0.602, 4.868, 7.693], [5.056, 8.094, 9.293], [1.632, 3.668, 4.465], [7.474, 0.253, 2.34], [4.824, 9.592, 4.513], [0.096, 4.012, 0.682], [9.798, 5.241, 9.298], [1.363, 2.99, 6.088], [9.717, 0.4, 3.328], [4.535, 5.594, 9.835], [6.697, 7.92, 1.272], [8.446, 9.831, 7.624], [5.928, 3.357, 7.974], [0.324, 2.54, 4.329], [6.809, 8.888, 6.095], [8.667, 8.144, 7.411], [5.761, 0.333, 0.787], [8.833, 8.09, 2.604], [3.163, 9.596, 2.583], [2.677, 7.354, 2.144], [2.902, 4.057, 7.744], [8.412, 2.444, 3.074], [8.869, 2.153, 9.086], [0.488, 8.228, 4.495], [8.445, 6.67, 9.422], [4.214, 0.56, 8.837], [2.751, 8.462, 8.425], [9.646, 3.673, 3.255], [1.094, 8.652, 6.837], [6.829, 1.512, 6.242], [3.492, 4.386, 9.267], [0.07, 6.478, 6.171], [5.376, 5.974, 7.627], [7.781, 6.037, 1.919], [1.329, 0.609, 5.267], [1.636, 5.015, 2.453], [2.259, 0.882, 7.434], [5.796, 2.527, 9.411], [0.911, 6.755, 8.525], [5.476, 5.993, 2.494], [5.297, 5.872, 5.039], [4.233, 3.957, 1.606], [3.888, 7.466, 3.328], [6.524, 4.117, 6.233], [8.974, 4.22, 5.656], [6.034, 2.326, 2.56], [0.409, 6.576, 1.359], [7.094, 4.461, 3.78]], "H": [[9.193, 0.567, 6.881], [7.529, 6.912, 5.981], [6.587, 6.147, 0.183], [3.69, 3.838, 6.861], [8.082, 7.264, 8.432], [1.843, 9.02, 0.996], [9.533, 0.2, 9.381], [6.051, 8.003, 4.461], [8.499, 2.808, 8.182], [6.289, 0.188, 7.819], [6.473, 2.985, 0.439], [3.0, 0.923, 2.525], [2.928, 6.484, 9.109], [4.037, 2.156, 2.418], [3.074, 5.139, 4.027], [9.162, 2.116, 6.216], [7.951, 0.301, 9.695], [3.646, 2.336, 8.058], [7.34, 1.421, 5.174], [5.79, 7.288, 2.001], [4.581, 0.852, 4.883], [4.314, 7.251, 6.325], [7.865, 4.028, 6.178], [2.803, 2.703, 0.539], [8.533, 5.369, 8.923], [9.705, 2.011, 1.105]], "N": [[8.67, 0.637, 9.044], [3.275, 1.415, 8.249], [4.79, 6.416, 3.784], [4.067, 8.961, 8.725], [6.944, 0.226, 7.035], [1.158, 9.016, 5.472], [6.254, 0.928, 2.017], [6.849, 5.452, 2.709], [0.526, 4.186, 2.043], [6.129, 4.739, 7.553], [2.275, 4.615, 3.685], [7.672, 8.676, 2.097], [1.774, 1.508, 6.265], [8.58, 1.046, 2.759], [2.306, 7.142, 8.664], [9.105, 6.572, 2.421], [1.743, 6.309, 1.815], [8.794, 4.715, 4.178], [3.233, 3.614, 0.603], [0.766, 1.168, 4.089], [5.946, 8.865, 4.986], [3.988, 8.912, 3.561], [4.728, 5.327, 1.395], [7.693, 7.827, 6.382], [5.289, 1.191, 9.579], [7.13, 3.018, 3.19], [5.915, 8.768, 0.398], [6.29, 2.688, 6.709], [4.711, 2.911, 2.472], [0.023, 6.832, 9.828], [9.643, 2.859, 5.72], [7.393, 6.62, 0.623], [5.133, 6.644, 8.962], [9.531, 2.667, 0.348], [2.498, 8.706, 1.694], [4.907, 6.432, 6.343], [6.221, 4.771, 4.971], [9.814, 8.817, 3.312], [9.58, 5.204, 6.566], [0.123, 6.87, 4.789], [0.27, 7.481, 7.269], [1.56, 3.855, 7.346], [1.817, 9.392, 7.807]]}}, "structure_relaxed_by_dft": {"cubic_cell_side_angstrom": 9.847, "positions_angstrom": {"B": [[9.239, 6.02, 3.888], [0.507, 4.56, 7.643], [5.081, 8.112, 9.264], [1.661, 3.64, 4.331], [7.404, 0.229, 2.389], [4.853, 9.595, 4.592], [0.213, 4.085, 0.608], [0.26, 5.172, 9.119], [1.395, 2.878, 5.969], [9.686, 0.372, 3.293], [4.512, 5.636, 9.794], [6.645, 7.906, 1.305], [8.483, 9.811, 7.696], [5.93, 3.364, 7.981], [0.382, 2.502, 4.278], [6.816, 8.862, 6.168], [8.681, 8.105, 7.502], [5.735, 0.325, 0.793], [8.728, 8.078, 2.668], [3.167, 9.647, 2.7], [2.646, 7.445, 2.185], [2.915, 4.003, 7.626], [8.383, 2.425, 3.016], [8.982, 2.125, 9.13], [0.383, 8.194, 4.536], [8.585, 6.854, 9.562], [4.244, 0.564, 8.777], [2.76, 8.471, 8.452], [9.635, 3.663, 3.197], [1.055, 8.604, 6.872], [6.861, 1.495, 6.29], [3.426, 4.441, 9.169], [0.034, 6.434, 6.252], [5.344, 5.982, 7.599], [7.764, 6.024, 1.918], [1.317, 0.529, 5.201], [1.549, 5.136, 2.446], [2.316, 0.825, 7.336], [5.832, 2.5, 9.414], [0.874, 6.813, 8.869], [5.441, 5.946, 2.469], [5.276, 5.852, 5.017], [4.199, 3.962, 1.49], [3.897, 7.49, 3.354], [6.479, 4.107, 6.221], [8.972, 4.18, 5.607], [6.008, 2.324, 2.524], [0.351, 6.861, 1.429], [7.084, 4.446, 3.76]], "H": [[9.235, 0.543, 6.951], [7.524, 6.886, 6.06], [6.664, 6.185, 0.117], [3.766, 3.69, 6.817], [8.09, 7.375, 8.543], [1.838, 9.14, 1.078], [9.363, 0.066, 9.62], [6.026, 7.964, 4.547], [8.572, 2.758, 8.215], [6.312, 0.179, 7.858], [6.65, 2.844, 0.388], [3.062, 0.981, 2.704], [2.941, 6.491, 9.106], [4.056, 2.128, 2.204], [3.153, 5.067, 3.889], [9.18, 2.048, 6.12], [7.801, 0.443, 9.668], [3.703, 2.306, 7.848], [7.373, 1.4, 5.219], [5.72, 7.264, 1.959], [4.647, 0.871, 4.958], [4.27, 7.236, 6.283], [7.87, 3.977, 6.164], [2.753, 2.725, 0.408], [8.784, 5.59, 9.044], [0.05, 2.047, 1.106]], "N": [[8.653, 0.627, 9.131], [3.35, 1.395, 8.105], [4.769, 6.399, 3.763], [4.101, 8.973, 8.683], [6.981, 0.218, 7.086], [1.079, 8.974, 5.488], [6.195, 0.911, 2.038], [6.81, 5.417, 2.674], [0.452, 4.289, 2.02], [6.082, 4.732, 7.534], [2.294, 4.608, 3.586], [7.551, 8.654, 2.204], [1.804, 1.432, 6.164], [8.545, 1.02, 2.73], [2.29, 7.204, 8.82], [9.019, 6.598, 2.49], [1.648, 6.463, 1.918], [8.753, 4.673, 4.152], [3.196, 3.636, 0.471], [0.79, 1.125, 4.002], [5.958, 8.843, 5.053], [3.975, 8.921, 3.672], [4.671, 5.345, 1.346], [7.654, 7.792, 6.496], [5.28, 1.194, 9.581], [7.103, 2.996, 3.178], [5.911, 8.775, 0.401], [6.307, 2.675, 6.734], [4.698, 2.908, 2.323], [9.83, 7.458, 0.213], [9.65, 2.805, 5.632], [7.407, 6.665, 0.644], [5.146, 6.661, 8.931], [9.708, 2.673, 0.326], [2.525, 8.814, 1.746], [4.853, 6.409, 6.315], [6.205, 4.75, 4.959], [9.735, 8.793, 3.341], [9.609, 5.119, 6.525], [9.842, 6.851, 4.852], [0.255, 7.442, 7.344], [1.616, 3.752, 7.168], [1.852, 9.368, 7.764]]}}, "run_times": ["melt and quenches on learned NEPs in LAMMPS, and an anneal on PET-MAD-S 1.6, 6 runs (118 atoms): 4,817 to 7,214 s each on 4 vCPUs (AMD EPYC).", "r²SCAN+rVV10 relaxation in VASP, 5 runs (118 atoms): 413 to 810 s each on 16 vCPUs (AMD EPYC, Intel Xeon).", "r²SCAN response to a field in VASP, with no result: 67 s on 16 vCPUs (AMD EPYC).", "r²SCAN+rVV10 elastic constants in VASP, 5 runs (118 atoms): 657 to 1,017 s each on 16 vCPUs (AMD EPYC, Intel Xeon).", "HSE06 levels in VASP, 3 runs (118 atoms): 47 to 237 s each on 16 vCPUs (AMD EPYC, Intel Xeon).", "r²SCAN optical spectrum in VASP, 3 runs (118 atoms): 279 to 314 s each on 16 vCPUs (AMD EPYC, Intel Xeon).", "r²SCAN response to a field in VASP, 2 runs (118 atoms): 796 to 971 s each on 16 vCPUs (AMD EPYC).", "r²SCAN+rVV10 force constants in VASP, 2 runs (118 atoms): 446 to 737 s each on 16 vCPUs (AMD EPYC, Intel Xeon).", "r²SCAN response to a field in VASP (again, by damped steps, as the Born charges had missed their sum rule) (118 atoms): 3,257 s on 16 vCPUs (AMD EPYC)."]}